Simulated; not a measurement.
{"step": "Zr(C2H5)Cl3* + H* → ZrCl3* + C2H6*", "face": "D0₂₃-ZrAl₃(110)", "about": "Part of a network of reactions for the thermal atomic layer deposition of ZrAl3 on itself. The slab was cut from the crystal at rev-vdW-DF2's lattice (a = 4.007, c = 17.296 Å), and is 8.6 Å thick, with its lowest 57% of atoms held and Al outermost. In rev-vdW-DF2 it had the lowest surface energy of 26 endings of 5 low-index faces that aren't polar, each in its smallest cell, at chemical potentials midway between those of the film's equilibria with its two neighbouring solids. In rev-vdW-DF2's tests of this slab with Cl, CO and an adatom, a finer k-mesh than the energies' moved an energy of adsorption by up to 0.03 eV (1.9%), a wider cell (where the site was the same) by 0.01 eV (0.7%), and more held layers by 0.05 eV (3.6%), where the percentages are of those energies' mean size. The film is taken to be this form of the crystal, though it may grow in another, or be amorphous.", "method": "Plane-wave PAW DFT in our DFT code. rev-vdW-DF2 made the structures and vibrations, from starts that learned potentials proposed, and r²SCAN+rVV10, optB88-vdW and RPBE are single points on those structures. optB88-vdW is close kin to rev-vdW-DF2, so their agreement shows little, and RPBE has no dispersion, so it binds large fragments too weakly. A star marks what is adsorbed. Each fragment is alone in its cell on a clean face, where a film that grows is crowded and rough. Energies are electronic, with no zero-point energy unless they say so. The slab is Al66Zr18, with its lowest 48 atoms held, in a cell of 1.47 nm² by 27.5 Å, with a dipole correction. Its k-mesh is 2×2 shifted for structures and 3×3 shifted for energies, which are extrapolated from a Gaussian smearing of 0.2 eV. Each energy had a search for lower electronic states. rev-vdW-DF2's also tested for a magnet, and the other methods have spin only where it found one. Wavenumbers are with the slab held still, so by the reduced mass the stretch of a bond to one of its atoms is too low, by up to about half where that atom is much the lighter. Reactants and products are each at their lowest found, and apart, from runs that aren't among those timed here. Atoms count as bonded within 1.22 times the sum of their covalent radii plus 0.1 Å, and hollows of different stacking aren't told apart.", "search": "The learned potential PET-MAD began 18 scans and 40 guesses with the bonds half made, and refined the lowest, which it also tried at 24 other places. Another learned potential climbed from 32 copies of the lowest tops. DFT tried 3 of the lowest paths, and a lower one may exist. Moves between sites and conformers are taken to be faster than the step. One calculator jumped between all these structures, which is the likely cause of any warning on its trajectory's energy.", "known_errors": ["Against 15 barriers of small molecules on Ru, Rh, Ir and NiAl, derived from measurements (three are those of functionals that match molecular beams, one of them RPBE), the mean absolute error was 0.41 eV (46% of the mean size) in rev-vdW-DF2, 0.50 (55%) in r²SCAN+rVV10, 0.35 (39%) in optB88-vdW and 0.16 (18%) in RPBE. On average rev-vdW-DF2 put the 7 from the gas 0.56 eV (77%) too low, the 5 splittings on the surface 0.29 eV (31%) too low and the 3 recombinations 0.28 eV (22%) too high. In rev-vdW-DF2, 29 differences between them of over 0.2 eV (0.87 on average) were 58% off, and 86% had the right sign. So rev-vdW-DF2 missed our pass mark (0.2 eV and 25%, with differences under 50% off and 85% right in sign). RPBE met it. Trends between faces are barely tested. No measured case had a halogen, a precursor or a large ligand, or was on Mo or a silicide.", "In all 26 whole reactions that were checked against tabulated enthalpies (of metal halides, carbonyls and RuO₄), all four methods put the way from the gaseous precursor to the film too far uphill, by a mean 1.6 to 1.9 eV a molecule (47% to 57% of the mean size). Their spread doesn't show this error, and how it's shared among the steps is unknown.", "A random 162 steps were searched again on PET-MAD alone, about three times as hard and from another seed. In rev-vdW-DF2 its top was over 0.1 eV lower (about 14% of a typical barrier) in 24, and that much higher in 11. Only 10 of the lower ones were converged saddles that lead to the products, and those were at most 0.5 eV lower.", "As a test of the program alone, VASP made r²SCAN+rVV10 single points on the same structures for 1099 steps of smaller fragments without spin. Its barriers differed from our DFT code's by a mean 0.004 eV (0.6% of their mean size), and by at most 0.03."], "outcome": "The top is a saddle that was converged on DFT's forces, with a negative curvature along its mode. DFT relaxations from its two sides gave the structures before and after it. Those could stop at 0.05 eV/Å, so either may be a shelf and no true minimum. It's the highest point of a path of several stages, not all of which DFT followed.", "top_above_the_reactants_eV": {"rev-vdW-DF2": 0.81, "r²SCAN+rVV10": 0.84, "optB88-vdW": 0.81, "RPBE": 0.59, "range": "0.25 eV, 33% of their mean size (0.03 eV without RPBE)"}, "reaction_energy_eV": {"rev-vdW-DF2": 0.27, "r²SCAN+rVV10": 0.39, "optB88-vdW": 0.26, "RPBE": -0.21, "range": "0.60 eV, 212% of their mean size (0.13 eV without RPBE)", "signs": "differ, but only by RPBE's"}, "rates": {"about": "By transition-state theory, at kT/h over the highest in free energy of the top and the two sides, with no tunnelling, diffusion or count of equivalent paths. Where two fragments meet, a constant is per site, and is to be multiplied by both coverages. The adsorbate's atoms vibrate harmonically on a rigid slab, with imaginary modes and those under 50 cm⁻¹ raised to that, which understates the entropy of what is loosely bound.", "°C": [200, 300, 400], "forward": {"rev-vdW-DF2_zero_point_change_to_the_top_eV": 0.0, "rev-vdW-DF2_prefactor_over_the_top_at_300_°C_per_s": "2.7e+13", "log10_rate_constant_per_s": {"rev-vdW-DF2": [4.8, 6.4, 7.5], "r²SCAN+rVV10": [4.5, 6.1, 7.2], "optB88-vdW": [4.8, 6.3, 7.4], "RPBE": [7.1, 8.3, 9.1], "range": [2.6, 2.2, 1.9], "range_without_RPBE": [0.3, 0.3, 0.3]}}, "backward": {"rev-vdW-DF2_zero_point_change_to_the_top_eV": -0.13, "rev-vdW-DF2_prefactor_over_the_top_at_300_°C_per_s": "2.1e+10", "log10_rate_constant_per_s": {"rev-vdW-DF2": [6.0, 6.8, 7.3], "r²SCAN+rVV10": [6.9, 7.5, 7.9], "optB88-vdW": [5.9, 6.6, 7.2], "RPBE": [3.2, 4.4, 5.3], "range": [3.7, 3.1, 2.6], "range_without_RPBE": [1.0, 0.9, 0.7]}}}, "in_rev-vdW-DF2": {"apart": {"Zr(C2H5)Cl3*": "Zr to 4 Al and 1 Zr; C to 1 Al; Cl to 1 Al (×3)", "H*": "H to 2 Al", "ZrCl3*": "Zr to 4 Al and 1 Zr; Cl to 1 Al (×3)", "C2H6*": "no bond to the slab"}, "along_the_path": {"before": {"eV_against_the_top_on_the_structures_mesh": -0.4, "parting_Zr1–C2_Å": 2.25, "forming_C2–H12_Å": 2.32, "bonded": "Zr to 4 Al and 1 Zr; Cl to 1 Al (×3); H to 1 Al"}, "top": {"eV_against_the_top_on_the_structures_mesh": 0.0, "parting_Zr1–C2_Å": 2.43, "forming_C2–H12_Å": 1.5, "bonded": "Zr to 4 Al and 1 Zr; Cl to 1 Al (×3); H to 1 Al"}, "after": {"eV_against_the_top_on_the_structures_mesh": -0.57, "parting_Zr1–C2_Å": 3.15, "forming_C2–H12_Å": 1.12, "bonded": "Zr to 4 Al and 1 Zr; Cl to 1 Al (×3)"}}, "at_the_top": {"bonds_to_the_slab_Å": {"Zr1–Al(s)": [2.87, 3.12, 3.16, 3.37], "Zr1–Zr(s)": [3.16], "Cl9–Al(s)": [2.39], "Cl10–Al(s)": [2.41], "Cl11–Al(s)": [2.39], "H12–Al(s)": [1.96]}, "own_bonds_Å": {"Zr1–C2": 2.43, "C2–C5": 1.52, "Zr1–Cl9": 2.61, "Zr1–Cl10": 2.54, "Zr1–Cl11": 2.55, "Zr1–H12": 1.95}, "bader_charge_e": -1.39, "bader_charges_e": {"Zr1": 1.58, "C2": -0.26, "C5": 0.04, "Cl9": -0.79, "Cl10": -0.77, "Cl11": -0.76}, "work_function_eV": {"clean": 4.21, "with_it": 4.22}, "d_band_centre_of_the_bonded_atoms_when_clean_eV": 1.24, "largest_move_of_a_slab_atom_Å": 0.16, "wavenumbers_cm-1": "923i 39 57 65 81 104 115 118 126 136 150 169 183 211 229 256 277 311 333 567 794 904 969 1006 1130 1208 1361 1374 1434 1444 1598 2843 2916 2979 2988 3011", "structure_Å": "Zr1 0.00 0.00 1.66; C2 0.24 1.72 3.37; H3 1.30 2.01 3.31; H4 0.16 0.86 4.07; C5 -0.64 2.86 3.84; H6 -0.57 3.73 3.16; H7 -0.35 3.21 4.85; H8 -1.70 2.56 3.88; Cl9 -0.11 -2.56 2.17; Cl10 2.47 -0.34 2.16; Cl11 -2.44 -0.03 2.41; H12 -0.21 1.91 1.95; Zr(s) -0.20 -0.21 -1.49; Al(s) -0.71 2.29 0.08; Al(s) -2.65 0.25 0.04; Al(s) 2.43 -0.74 -0.22; Al(s) 0.34 -2.81 -0.16"}}, "run_times": ["a search for a fragment's poses with the learned potential PET-MAD (95 atoms): 894 s on 16 vCPUs (AMD EPYC).", "a search for a step's saddles with the learned potential PET-MAD (96 atoms): 2,053 s on 16 vCPUs (AMD EPYC).", "rev-vdW-DF2 search for a saddle and its ends in our DFT code, with the learned potential PET-MAD choosing the steps (96 atoms): 839 s on 16 vCPUs (AMD EPYC).", "rev-vdW-DF2 relaxation of a slab in our DFT code (84 atoms): 34 s on 16 vCPUs (Intel Xeon).", "rev-vdW-DF2 single point on a slab in our DFT code, with a search for lower electronic states, 3 runs (84 to 96 atoms): 20 to 343 s each on 16 vCPUs (AMD EPYC).", "r²SCAN+rVV10 single point on a slab in our DFT code, with a search for lower electronic states, 2 runs (84 to 96 atoms): 111 to 112 s each on 16 vCPUs (AMD EPYC).", "optB88-vdW single point on a slab in our DFT code, with a search for lower electronic states, 2 runs (84 to 96 atoms): 58 to 71 s each on 16 vCPUs (AMD EPYC, Intel Xeon).", "RPBE single point on a slab in our DFT code, with a search for lower electronic states, 2 runs (84 to 96 atoms): 30 to 187 s each on 16 vCPUs (AMD EPYC, Intel Xeon).", "searches for saddles and their ends with a learned potential, and not DFT (96 atoms): 17 s on one shared H100.", "rev-vdW-DF2 force constants of an adsorbate by finite differences in our DFT code, 2 runs (96 atoms): 409 to 509 s each on 16 vCPUs (AMD EPYC)."]}